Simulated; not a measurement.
{"formula": "CuZn2InS4", "space_group": "I-42m", "property": "point defect", "of": {"defect": "Mn on Zn's site"}, "method": {"name": "HSE06 supercell at one k-point, with the atoms held where r²SCAN left them after a search in PBEsol, and corrected for its size", "program": "VASP 6.6.1, with our DFT code for the band gap and the permittivities, and pydefect 0.10.1 for the correction", "known_error": "Twelve levels of V to Ni in five semiconductors, none an oxide or halide, lay 0.2 eV too near the valence band on average and up to 0.75."}, "notes": ["Charges from +3 to −1 were calculated, in a supercell of 48 atoms whose images lie 10.2 Å apart. There, at one mean-value k-point, away from Γ, VASP relaxed 25 defect structures with PBEsol, and then, with r²SCAN, the best at each charge that the defect held. A relaxation stops, often at its first step in the second functional, once it is predicted to gain under 4 meV more in the first or 8 meV in the second, and that gain is counted. One that runs out of steps may have up to 50 meV left. The size correction (after Kumagai and Oba) uses a static permittivity of 9.5 to 9.8 by axis.", "Where Mn has a partly filled d or f shell, its levels are less sure, since its structures and spins come from semilocal functionals, and a hybrid too can misplace such a shell.", "Only the nearest neighbours are listed, so longer bonds may be left out.", "The remaining notes are on the crystal's structure and ground state.", "r²SCAN puts Cu's and Ag's filled d levels too high, so such a compound's gap is typically 0.6 to 1.1 eV too narrow, and can close."], "structure": {"cell": {"a": 5.454, "c": 10.958}, "sites": [["Cu", "2a", 0, 0, 0], ["Zn", "4d", 0, 0.5, 0.25], ["In", "2b", 0, 0, 0.5], ["S", "8i", 0.2362, 0.2362, 0.1286]], "relaxed_in": "r²SCAN", "starting_structure": "a calculated one from the Materials Project"}, "values": {"host_band_gap_eV": 2.04, "stable_charges": [0], "transition_levels": []}, "ground_state": {"method": "r²SCAN", "program": "our DFT code", "energy_above_hull_meV_per_atom": 5, "magnetic_order": "none"}, "notes_on_the_results": {"notes": ["VASP then ran HSE06 on two of the defect's structures and on the perfect cell, with the atoms held. Those are the states that were stable in r²SCAN or might become so, with any other spin that lay lowest in PBEsol but that neither of the two could hold, and the hybrid hasn't tested any other charge. The valence-band top is the perfect cell's highest level, moved by r²SCAN's step from its k-point to the true top, and the gap of 2.0 eV is HSE06's by our DFT code.", "The defect is neutral at every Fermi level, with no level found in the gap. No positive state was found to be stable in the gap (though the crossing (+1/0) lies only 0.12 eV inside the valence band). No negative state was found to be stable in the gap.", "Counting from the valence-band top, the study from r²SCAN's energies, in the same gap, has no level in the gap.", "At a charge of 0, with five unpaired electrons and 97% of the atoms' spin on one Mn, it has 4 S at 2.41 Å, where Zn had 4 S at 2.34 Å."]}, "run_times": {"this_property": ["Our DFT code, r²SCAN single point (8 atoms, 75 k-points): 5 s on 4 vCPUs (Intel Xeon 6975P-C).", "Our DFT code, HSE06 single point (8 atoms, 5×5×5 k-mesh): 33 s on 16 vCPUs (AMD EPYC).", "Our DFT code, r²SCAN single point with band energies (8 atoms, 147 k-points, bands at 4 k-points): 5 s on 4 vCPUs (Intel Xeon 6975P-C).", "Our DFT code, r²SCAN DFPT Γ-point phonons, permittivity and Born charges with their ground state (8 atoms, 147 k-points, further k-points of its own for the field's response): 79 s on 4 vCPUs (Intel Xeon 6975P-C).", "pydefect, finite-size charge corrections, 27 runs: 1 to 2 s each on 4 vCPUs, summing to 53 s.", "Its runs, timed or not, include those on the perfect crystal, and the semilocal search for the defect's structures."]}}